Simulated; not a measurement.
{"formula": "La3SnO", "space_group": "Pm-3m", "property": "electron–phonon coupling and superconductivity", "method": {"name": "Harmonic phonons and their coupling to the electrons by linear response in r²SCAN, without spin–orbit coupling, and then the isotropic Eliashberg equations, with an assumed μ* of 0.13, the conventional value (arXiv:cond-mat/9604124), which we take at the phonons' root mean square energy", "program": "dft", "known_error": "In our tests on 39 superconductors it gave 0.3 to 5.5 times the measured transition temperature, and typically 1.3 times, on 20 its λ was typically 1.5 times the value inferred from experiment, and a few metals that hardly superconduct, or don't, got transitions of up to 12 K."}, "notes": ["The mesh of phonons stands for a supercell 15 Å wide. The electrons' smearing of 0.4 eV, with which the phonons were calculated, can hide a weak charge-density wave. For the sums over the Fermi surface, the phonons and their coupling were interpolated onto a much denser mesh.", "Our own script gets the gap at 0 K, which is Δ and not 2Δ, from the isotropic transition by Mitrović's fit, the coherence length from that gap, and the penetration depth from λ and the plasma energy, as means over directions for a crystal without defects."], "caution": "Some of these results are doubtful; see the notes after them.", "values": {"electron_phonon_coupling_lambda": 0.77, "lambda_by_the_element_that_moves": {"La": 0.54, "Sn": 0.16, "O": 0.07}, "three_lowest_branches_share_of_lambda_percent": 28, "most_strongly_coupled_share_of_the_zone_that_gives_half_of_lambda_percent": 44, "superconducting_temperature_K": 4.2, "superconducting_temperature_at_other_mu_star_K": {"0.10": 5.4, "0.16": 3.1}, "superconducting_temperature_anisotropic_K": 4.3, "superconducting_temperature_by_mcmillans_formula_K": 4.5, "superconducting_temperature_by_allen_and_dynes_formula_K": 4.7, "superconducting_gap_meV": 0.66, "gap_spread_percent": 28, "london_penetration_depth_nm": 56, "coherence_length_nm": 89, "sommerfeld_coefficient_with_phonon_enhancement_mJ_per_K2_per_mol_of_formula_units": 19, "states_of_both_spins_at_fermi_level_per_eV_per_atom": 0.89, "plasma_energy_eV": 4.7, "root_mean_square_fermi_speed_1e6_m_per_s": 0.5, "coupling_weighted_logarithmic_mean_phonon_energy_meV": 11, "coupling_weighted_root_mean_square_phonon_energy_meV": 16, "lambda_times_mean_square_phonon_energy_meV2": 190, "phonon_energy_below_which_half_of_lambda_lies_meV": 11, "highest_phonon_energy_meV": 43}, "structure": {"cell": {"a": 5.036}, "sites": [["La", "3c", 0, 0.5, 0.5], ["Sn", "1a", 0, 0, 0], ["O", "1b", 0.5, 0.5, 0.5]], "relaxed_in": "r²SCAN+rVV10", "starting_structure": "a calculated one from the Alexandria database"}, "ground_state": {"method": "r²SCAN+rVV10", "program": "dft", "energy_above_hull_meV_per_atom": 0, "magnetic_order": "none"}, "notes_on_the_results": {"notes": ["The values aren't for the structure given, but for the one to which it relaxes again in r²SCAN without dispersion forces, where its volume is 1.4% larger.", "The anisotropic transition temperature is from equations that let the gap vary over the Fermi surface, and follow the density of states away from the Fermi level. At a quarter of that temperature, the middle 90% of the states at the Fermi level have gaps of 0.58 to 0.77 meV, a spread of 28% of their mean.", "With an eighth of the points on the mesh for the Fermi surface, λ comes out 1% lower, and the transition 0.1 K lower. The full mesh's density of states is within 3% of the converged one. The phonons' own mesh wasn't refined. The phonons were calculated directly at none of the wavevectors that would double the primitive cell, so an instability there could be missed."]}, "run_times": {"this_property": ["r²SCAN single point, 2 runs (5 atoms): 3 s (5×5×5 k-mesh) and 11 s (686 k-points) on 4 vCPUs.", "r²SCAN relaxation (5 atoms, 500 k-points, 4 steps): 6 s on 4 vCPUs (AMD EPYC).", "r²SCAN DFPT electron–phonon coupling with its ground state, Boltzmann resistivity and Eliashberg equations (5 atoms, 6×6×6 k-mesh, 3×3×3 q-mesh, 16×16×16 fine k- and q-mesh): 5.2 min on 16 vCPUs (Intel Xeon).", "Together these used 84 vCPU-minutes."]}}